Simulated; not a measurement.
{"formula": "K3Sc2PaSe6", "space_group": "C2/m", "property": "band gap", "method": {"name": "HSE06, without phonons or spin–orbit coupling", "program": "dft", "known_error": "In our tests HSE06 left no gap in two magnets that are measured to have one of about 1 eV or more."}, "notes": ["The calculation keeps the crystal's symmetry, so it could miss a gap that needs orbitals or charges to order, or atoms to pair.", "The remaining notes are on the crystal's structure and ground state.", "Few compounds of Pa have been made, so a missing competing phase is likelier than usual.", "A partly filled 5f shell has several states in r²SCAN, and a calculation can end in one that is up to 0.1 eV per atom above the lowest, with another gap and another ranking of the magnetic orders.", "r²SCAN puts the filled 5f levels of protactinium too high and the empty ones too low, which can close a gap.", "r²SCAN+rVV10 can give a metal moments that are too large, or that the real one lacks, and can choose the wrong order."], "caution": "The crystal's structure or ground state is in some doubt; see the notes after the results.", "values": {"band_gap_eV": 0.0}, "structure": {"cell": {"a": 7.029, "b": 12.173, "c": 7.925, "beta": 107.23}, "sites": [["K", "2a", 0, 0, 0], ["K", "4g", 0, 0.336, 0], ["Sc", "4h", 0, 0.1671, 0.5], ["Pa", "2d", 0, 0.5, 0.5], ["Se", "4i", 0.2224, 0, 0.703], ["Se", "8j", 0.2408, 0.3274, 0.7041]], "relaxed_in": "r²SCAN+rVV10", "starting_structure": "a calculated one from the Alexandria database"}, "ground_state": {"method": "r²SCAN+rVV10", "program": "dft", "energy_above_hull_meV_per_atom": 23, "band_gap_eV": 0.0, "band_gap_with_spin_orbit_eV": 0.0, "magnetic_order": "antiferromagnetic"}, "notes_on_the_results": {"notes": ["The remaining notes are on the crystal's structure and ground state.", "The ground state's moments on protactinium are the spins alone, without the orbital moments that spin–orbit coupling brings. The real moments on protactinium, and their order, may be quite different, or they may vanish."]}, "run_times": {"this_property": ["HSE06 single point with band energies, 2 runs (24 atoms, 24 k-points, bands at 7 k-points, spin-polarised): 23 to 36 min each on 32 vCPUs (Intel Xeon).", "PBEsol+U single point, 3 runs (24 atoms, 4 k-points, spin-polarised): 43 s to 6.0 min each on 4 vCPUs (Intel Xeon), summing to 7.6 min.", "PBEsol+U single point (24 atoms, 4 k-points, spin-polarised): 46 s on 16 vCPUs (Intel Xeon).", "PBEsol+U search for the lowest filling of the orbitals (24 atoms, 4 k-points, spin-polarised, light settings): 2.4 min on 4 vCPUs (Intel Xeon).", "Together these used 32 vCPU-hours."]}}